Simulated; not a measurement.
{"formula": "CsPbI3", "space_group": "Pnma", "property": "relaxed structure and ground state", "method": {"name": "BEEF-vdW", "program": "VASP 6.6.1", "in_general": "The crystal is relaxed with density functional theory in VASP, a plane-wave PAW code, using BEEF-vdW, a nonlocal van der Waals functional that was trained on molecules, solids and surfaces, with spin. DFT starts from a learned potential's guess (PET-MAD or PET-OMat) where that lies near the starting structure, and from the starting structure too where the guess goes far. A few collinear magnetic orders are tried wherever a moment survives, and the relaxation keeps the starting symmetry unless such an order lowers it. All this is at 0 K, for perfectly ordered crystals, without zero-point energy, spin–orbit coupling or a Hubbard U. VASP gives the energies, forces and stresses, and our own optimiser moves the atoms and the cell, with the stress corrected for the finite cutoff.", "caveats": ["Spin–orbit coupling, which is left out, may narrow this gap. In our tests on 186 insulators with lead, pooled over methods from PBE and r²SCAN to hybrids and G₀W₀, it took 0.3 eV off the gap in the median, and up to 1.4.", "Two forms have this group. This is the yellow one, and the black perovskite is calculated apart."]}, "values": {"volume_Å3_per_atom": 50.16, "density_g_per_cm3": 4.77, "formation_energy_eV_per_atom": -1.102, "band_gap_eV": 2.59, "least_direct_gap_eV": 2.61, "magnetic_order": "none"}, "structure": {"cell": {"a": 10.969, "b": 4.958, "c": 18.447}, "sites": [["Cs", "4c", 0.0796, 0.25, 0.1727], ["Pb", "4c", 0.3371, 0.25, 0.9399], ["I", "4c", 0.2048, 0.25, 0.7885], ["I", "4c", 0.3341, 0.25, 0.5034], ["I", "4c", 0.4746, 0.25, 0.1094]], "relaxed_in": "BEEF-vdW", "starting_structure": "a measured one from the Crystallography Open Database", "before_relaxation": {"space_group": "Pnma", "cell": {"a": 10.45, "b": 4.796, "c": 17.76}, "sites": [["Cs", "4c", 0.0843, 0.25, 0.1709], ["Pb", "4c", 0.3397, 0.25, 0.938], ["I", "4c", 0.2009, 0.25, 0.7872], ["I", "4c", 0.3367, 0.25, 0.5016], ["I", "4c", 0.4681, 0.25, 0.1145]]}}, "measured": ["Measured at 295 K: a = 10.450 Å, b = 4.796 Å and c = 17.760 Å (Straus et al., Journal of the American Chemical Society, 2019; COD 4127358). The relaxed volume is 12.7% larger. In the measured cell, the relaxed fractional coordinates put every atom within 0.12 Å of its measured place."], "notes_on_the_results": {"notes": ["Relaxed CsPbI₃: space group Pnma, 20 atoms in the primitive cell, 50.16 Å³ per atom, 4.77 g/cm³", "Neighbours: Cs has 9 I at 4.04 to 4.49 Å. Pb has 6 I at 3.15 to 3.47 Å [PbI₆ octahedron, uneven bonds, angles 84 to 96°]. I1 has 1 Pb at 3.15 Å and 4 Cs (2 at 4.04 and 2 at 4.05 Å). I2 has 2 Pb at 3.32 Å (96° apart) and 3 Cs (2 at 4.10 and 1 at 4.22 Å). I3 has 3 Pb (2 at 3.35 and 1 at 3.47 Å) and 2 Cs at 4.18 and 4.49 Å.", "Formation energy: −1.102 eV per atom, from bcc Cs (space group Im-3m), fcc Pb (space group Fm-3m) and solid I₂ (space group Cmce).", "Magnetism: no moments survive from a start with parallel spins.", "Band gap (BEEF-vdW): 2.59 eV, indirect, from a point near k = (0, 0.2, 0) to the zone-boundary point k = (0.5, 0, 0.5). The least direct gap is 2.61 eV, at a point near k = (0.43, 0, 0). Spin–orbit coupling, which is left out, may narrow this gap. In our tests on 186 insulators with lead, pooled over methods from PBE and r²SCAN to hybrids and G₀W₀, it took 0.3 eV off the gap in the median, and up to 1.4. Here k is in the reciprocal axes of the conventional cell."]}, "run_times": {"this_calculation": ["VASP, BEEF-vdW single point (20 atoms, 6 k-points, spin-polarised, light settings): 2.5 min on 32 vCPUs (AMD EPYC).", "The learned potential PET-OMat, finite-difference Hessian to precondition DFT's relaxation, 2 runs (20 atoms): 12 to 13 s each on 4 vCPUs (AMD EPYC).", "VASP, BEEF-vdW relaxation, 2 runs (20 atoms): 6.8 min (30 k-points, 3 steps) and 7.3 min (6 k-points, 4 steps) on 32 vCPUs.", "VASP, BEEF-vdW single point with band energies (20 atoms, 12 k-points, bands at 78 k-points): 8.3 min on 32 vCPUs (Intel Xeon).", "Together these used 13 vCPU-hours."]}}